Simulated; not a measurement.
{"series": "the step H in the O vacancy + H on a nearby anion → the vacancy + H₂, in a cell of charge +2, at the O vacancy of amorphous SiO₂ in a stack of SiO₂ on the polar faces of GaN, by its depth at interface 1, the Ga face, (0001), of GaN under SiO₂", "what_changes": "its depth, and with it the local bonds and strain, which differ from site to site", "about": "These values are gathered from the members' own records, and the series may have further members that aren't given here. A pair of members is compared in the methods that have both. The methods disagree on it if two put it in opposite orders, each by more than any stated margin, and it's otherwise too close to tell if one is within that margin. Signs are counted likewise. A percentage is null where the mean size is within the margin. Agreement between methods doesn't show that they're right.", "quantities": [{"quantity": "the barrier from the start, in eV", "methods_and_checks": ["Plane-wave PAW DFT, with waves that fade out about a cutoff of 510 eV and end at 561, the one k-point (¼, ¼, ¼) and 0.01 eV of Gaussian smearing. A learned potential proposed each route, and r²SCAN and HSE06 each relaxed its ends and its elastic band, unless a member's note says otherwise. The other hybrids are single points on HSE06's path, and the other functionals on r²SCAN's. Each member has its own lowest route, so the partner atoms can differ, as well as what the series changes. A route has a start and an end. Each is this route's own local minimum, with the reactants or the products side by side, and their lowest form can lie well under it. Against 10 measured activation energies of H₂'s reaction with dangling bonds and of the H's loss, with zero-point terms, HSE06 was 0.35 eV off on average (16% of their size). That missed our marks, but beat predicting no change between like cases. The others' mean misses were: HISS 0.36 eV (17%), r²SCAN 0.39 eV (18%). At the Si and Ge of a channel, its barriers counted from H₂ in the gas were on average 0.33 eV too low (21%), and its energies to free an H atom 0.48 eV too high (18%). Some of the measured barriers count from H₂ dissolved in the oxide, which could move that first error by 0.1 eV (6%) either way. Those are all in Si, SiGe, SiC or SiO₂, and no other material's, passivant's or step's energy was checked."], "members": [{"member": "at a depth of 0.7 Å (O153, which was bonded to two Ga and one Si)", "note": "In r²SCAN another route's start, with the reactants placed otherwise, lies 0.52 eV under this one's, so the barrier from there is that much higher.", "HSE06": 1.68, "HISS": 1.79, "r²SCAN": 1.59}, {"member": "at a depth of 1.2 Å (O241, which was bonded to one Ga and one Si)", "note": "In r²SCAN the program warned that an end may lie above its minimum, which would make the barrier from it too low. The two paths differ in whether Ga136–O153 changes, so some of the functionals' spread may come from that.", "HSE06": 0.61, "HISS": 0.62, "r²SCAN": 0.48}], "agreement": {"margin": 0.05, "all methods": {"on_each_member's_sign": {"agree": 2, "disagree": 0}, "on_each_pair's_order": {"agree": 1, "disagree": 0}}, "HISS against HSE06": {"on_each_member's_sign": {"agree": 2, "disagree": 0}, "on_each_pair's_order": {"agree": 1, "disagree": 0}, "mean_difference": 0.06, "mean_absolute_difference_as_percent_of_the_mean_size": 5.2, "mean_absolute_difference_in_changes_between_members_as_percent_of_their_mean_size": 9.3}, "r²SCAN against HSE06": {"on_each_member's_sign": {"agree": 2, "disagree": 0}, "on_each_pair's_order": {"agree": 1, "disagree": 0}, "mean_difference": -0.11, "mean_absolute_difference_as_percent_of_the_mean_size": 9.6, "mean_absolute_difference_in_changes_between_members_as_percent_of_their_mean_size": 3.7}}}, {"quantity": "the reverse barrier, in eV", "methods_and_checks": ["Plane-wave PAW DFT, with waves that fade out about a cutoff of 510 eV and end at 561, the one k-point (¼, ¼, ¼) and 0.01 eV of Gaussian smearing. A learned potential proposed each route, and r²SCAN and HSE06 each relaxed its ends and its elastic band, unless a member's note says otherwise. The other hybrids are single points on HSE06's path, and the other functionals on r²SCAN's. Each member has its own lowest route, so the partner atoms can differ, as well as what the series changes. A route has a start and an end. Each is this route's own local minimum, with the reactants or the products side by side, and their lowest form can lie well under it. Against 10 measured activation energies of H₂'s reaction with dangling bonds and of the H's loss, with zero-point terms, HSE06 was 0.35 eV off on average (16% of their size). That missed our marks, but beat predicting no change between like cases. The others' mean misses were: HISS 0.36 eV (17%), r²SCAN 0.39 eV (18%). At the Si and Ge of a channel, its barriers counted from H₂ in the gas were on average 0.33 eV too low (21%), and its energies to free an H atom 0.48 eV too high (18%). Some of the measured barriers count from H₂ dissolved in the oxide, which could move that first error by 0.1 eV (6%) either way. Those are all in Si, SiGe, SiC or SiO₂, and no other material's, passivant's or step's energy was checked."], "members": [{"member": "at a depth of 0.7 Å (O153, which was bonded to two Ga and one Si)", "note": "In r²SCAN another route's start, with the reactants placed otherwise, lies 0.52 eV under this one's, so the barrier from there is that much higher.", "HSE06": 0.96, "HISS": 1.08, "r²SCAN": 0.99}, {"member": "at a depth of 1.2 Å (O241, which was bonded to one Ga and one Si)", "note": "In r²SCAN the program warned that an end may lie above its minimum, which would make the barrier from it too low. The two paths differ in whether Ga136–O153 changes, so some of the functionals' spread may come from that.", "HSE06": 0.7, "HISS": 0.77, "r²SCAN": 0.68}], "agreement": {"margin": 0.05, "all methods": {"on_each_member's_sign": {"agree": 2, "disagree": 0}, "on_each_pair's_order": {"agree": 1, "disagree": 0}}, "HISS against HSE06": {"on_each_member's_sign": {"agree": 2, "disagree": 0}, "on_each_pair's_order": {"agree": 1, "disagree": 0}, "mean_difference": 0.095, "mean_absolute_difference_as_percent_of_the_mean_size": 11.4, "mean_absolute_difference_in_changes_between_members_as_percent_of_their_mean_size": 19.2}, "r²SCAN against HSE06": {"on_each_member's_sign": {"agree": 2, "disagree": 0}, "on_each_pair's_order": {"agree": 1, "disagree": 0}, "mean_difference": 0.005, "mean_absolute_difference_as_percent_of_the_mean_size": 3.0, "mean_absolute_difference_in_changes_between_members_as_percent_of_their_mean_size": 19.2}}}, {"quantity": "the reaction energy, in eV", "methods_and_checks": ["Plane-wave PAW DFT, with waves that fade out about a cutoff of 510 eV and end at 561, the one k-point (¼, ¼, ¼) and 0.01 eV of Gaussian smearing. A learned potential proposed each route, and r²SCAN and HSE06 each relaxed its ends and its elastic band, unless a member's note says otherwise. The other hybrids are single points on HSE06's path, and the other functionals on r²SCAN's. Each member has its own lowest route, so the partner atoms can differ, as well as what the series changes. A route has a start and an end. Each is this route's own local minimum, with the reactants or the products side by side, and their lowest form can lie well under it. Against 10 measured activation energies of H₂'s reaction with dangling bonds and of the H's loss, with zero-point terms, HSE06 was 0.35 eV off on average (16% of their size). That missed our marks, but beat predicting no change between like cases. The others' mean misses were: HISS 0.36 eV (17%), r²SCAN 0.39 eV (18%). At the Si and Ge of a channel, its barriers counted from H₂ in the gas were on average 0.33 eV too low (21%), and its energies to free an H atom 0.48 eV too high (18%). Some of the measured barriers count from H₂ dissolved in the oxide, which could move that first error by 0.1 eV (6%) either way. Those are all in Si, SiGe, SiC or SiO₂, and no other material's, passivant's or step's energy was checked."], "members": [{"member": "at a depth of 0.7 Å (O153, which was bonded to two Ga and one Si)", "note": "In r²SCAN another route's start, with the reactants placed otherwise, lies 0.52 eV under this one's, so the barrier from there is that much higher.", "HSE06": 0.72, "HISS": 0.71, "r²SCAN": 0.6}, {"member": "at a depth of 1.2 Å (O241, which was bonded to one Ga and one Si)", "note": "In r²SCAN the program warned that an end may lie above its minimum, which would make the barrier from it too low. The two paths differ in whether Ga136–O153 changes, so some of the functionals' spread may come from that.", "HSE06": -0.09, "HISS": -0.15, "r²SCAN": -0.19}], "agreement": {"margin": 0.05, "all methods": {"on_each_member's_sign": {"agree": 2, "disagree": 0}, "on_each_pair's_order": {"agree": 1, "disagree": 0}}, "HISS against HSE06": {"on_each_member's_sign": {"agree": 2, "disagree": 0}, "on_each_pair's_order": {"agree": 1, "disagree": 0}, "mean_difference": -0.035, "mean_absolute_difference_as_percent_of_the_mean_size": 8.6, "mean_absolute_difference_in_changes_between_members_as_percent_of_their_mean_size": 6.2}, "r²SCAN against HSE06": {"on_each_member's_sign": {"agree": 2, "disagree": 0}, "on_each_pair's_order": {"agree": 1, "disagree": 0}, "mean_difference": -0.11, "mean_absolute_difference_as_percent_of_the_mean_size": 27.2, "mean_absolute_difference_in_changes_between_members_as_percent_of_their_mean_size": 2.5}}}]}